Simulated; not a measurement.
{"formula": "Cu2CrTi3(PO4)6", "space_group": "P1", "property": "Bader charges", "method": {"name": "r²SCAN+U (U = 3 eV on Cu, 1 eV on Cr and 1.4 eV on Ti), with Bader's analysis of the density", "program": "our DFT code", "known_error": "In our tests on over 100 crystals, our DFT code's and VASP's mean charges of an element differed by 0.01 e in the median, and by about 0.3 e at most, in perchlorates, where our DFT code's match a calculation with all the electrons."}, "notes": ["Sites are numbered by element in the order of the structure's list, and are given only where an element's atoms differ by 0.05 e or more.", "A Bader charge is not an oxidation state: in a salt it's usually smaller, and in an alloy it also counts how the atoms share the space.", "Our own script averages the atoms' charges, and gives any maximum of the density on a bond between two like atoms of a non-metal or metalloid to those atoms.", "Electrons between the atoms, as in an electride, count as an atom's unless the density has a maximum there.", "The remaining notes are on the crystal's structure and ground state.", "r²SCAN+U can choose the wrong magnetic order, or give one to a crystal that really has none.", "With a U, an order of the d orbitals can distort a crystal far more than it really does."], "caution": "The crystal's structure or ground state is in some doubt; see the notes after the results.", "structure": {"cell": {"a": 8.404, "b": 8.523, "c": 8.526, "alpha": 60.26, "beta": 60.72, "gamma": 60.75}, "sites": [["Cu", "1a", 0, 0, 0], ["Cu", "1a", 0.4989, 0.4973, 0.506], ["Cr", "1a", 0.4187, 0.8614, 0.8622], ["Ti", "1a", 0.0682, 0.6466, 0.6454], ["Ti", "1a", 0.5702, 0.1471, 0.1442], ["Ti", "1a", 0.9252, 0.3605, 0.3587], ["P", "1a", 0.2402, 0.2488, 0.9643], ["P", "1a", 0.247, 0.9612, 0.5452], ["P", "1a", 0.2554, 0.5415, 0.2535], ["P", "1a", 0.7363, 0.4691, 0.7506], ["P", "1a", 0.7423, 0.0439, 0.4642], ["P", "1a", 0.752, 0.757, 0.0383], ["O", "1a", 0.0633, 0.3134, 0.1241], ["O", "1a", 0.067, 0.1211, 0.4983], ["O", "1a", 0.0757, 0.4904, 0.3216], ["O", "1a", 0.2212, 0.0837, 0.9547], ["O", "1a", 0.2295, 0.9491, 0.7375], ["O", "1a", 0.2364, 0.7314, 0.09], ["O", "1a", 0.2525, 0.4134, 0.7728], ["O", "1a", 0.2604, 0.7677, 0.5604], ["O", "1a", 0.2699, 0.5565, 0.4189], ["O", "1a", 0.4231, 0.1886, 0.0073], ["O", "1a", 0.4268, 0.0056, 0.3808], ["O", "1a", 0.435, 0.3796, 0.1941], ["O", "1a", 0.5575, 0.6283, 0.8029], ["O", "1a", 0.5613, 0.0114, 0.6233], ["O", "1a", 0.5687, 0.8118, 0.0058], ["O", "1a", 0.7304, 0.4419, 0.5869], ["O", "1a", 0.7386, 0.2393, 0.4354], ["O", "1a", 0.7502, 0.594, 0.231], ["O", "1a", 0.7522, 0.2768, 0.9168], ["O", "1a", 0.7592, 0.0563, 0.2695], ["O", "1a", 0.7712, 0.9244, 0.0481], ["O", "1a", 0.9214, 0.5108, 0.6876], ["O", "1a", 0.9252, 0.882, 0.5057], ["O", "1a", 0.9325, 0.6957, 0.8769]], "relaxed_in": "r²SCAN+U (U = 3 eV on Cu, 1 eV on Cr and 1.4 eV on Ti)", "starting_structure": "a calculated one from the Alexandria database"}, "values": {"mean_charges_e": {"Cu": 1.11, "Cr": 2.03, "Ti": 2.5, "P": 3.91, "O": -1.47}, "charges_of_unlike_sites_e": {"Cu1": 1.16, "Cu2": 1.06, "O1": -1.46, "O2": -1.45, "O3": -1.45, "O4": -1.47, "O5": -1.47, "O6": -1.48, "O7": -1.48, "O8": -1.47, "O9": -1.48, "O10": -1.45, "O11": -1.45, "O12": -1.45, "O13": -1.5, "O14": -1.5, "O15": -1.5, "O16": -1.47, "O17": -1.46, "O18": -1.47, "O19": -1.47, "O20": -1.46, "O21": -1.47, "O22": -1.44, "O23": -1.44, "O24": -1.44}, "mean_basin_volumes_Å3": {"Cu": 12.2, "Cr": 7.5, "Ti": 6.7, "P": 2.8, "O": 15.1}}, "ground_state": {"method": "r²SCAN+U", "program": "our DFT code", "energy_above_hull_meV_per_atom": 14, "magnetic_order": "ferrimagnetic", "kind_of_order_is_decided_in_this_method": false}, "notes_on_the_results": {"notes": ["The remaining notes are on the crystal's structure and ground state.", "The crystal's relaxation began in space group R3 with 36 atoms in the primitive cell, and didn't keep that symmetry.", "The magnetic order is undecided, since the lowest states are too close to rank with confidence.", "The ground state's Fermi level lies less than 0.1 eV above a gap of about 1.0 eV, with 1 electron between them for every 36 atoms, and less than 0.1 eV below a gap of about 1.4 eV, with 1 hole between them for every 36 atoms.", "The crystal comes out as a metal with its U, which suits insulators: a U favours moments, and an order of charges or orbitals that would open a gap can be missed."]}, "run_times": {"this_property": ["Our DFT code, r²SCAN+U single point with Bader charges (36 atoms, 6×6×6 k-mesh, spin-polarised): 9.6 min on 16 vCPUs (AMD EPYC)."]}}